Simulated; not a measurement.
{"formula": "C10H10Br2Cl4CuN2", "space_group": "C2/c", "property": "refractive index and optical absorption", "method": {"name": "r²SCAN+rVV10 by independent particles, moved to HSE06's gap, without excitons, local fields, phonons or spin–orbit coupling", "program": "dft", "known_error": "We have no test on magnets, and in our tests on 54 other crystals with direct gaps over 1.2 eV, it missed the refractive index measured below the gap by 3% on average."}, "notes": ["The onsets share the error of HSE06's gap. In our tests on 44 magnetic insulators of 3d metals, HSE06 missed the measured gap, mostly an edge of absorption, by 0.7 eV on average, and was usually too wide.", "The remaining notes are on the crystal's structure and ground state.", "r²SCAN binds monovalent Cu in halides too weakly against divalent Cu and the metal, by 0.3 to 0.5 eV for each Cu atom in our tests against measurement. So it makes the real CuCl, CuBr and CuI unstable, and halides with less Cu too stable.", "Without a U, the gap in r²SCAN+rVV10 of a compound with moments on an open d shell can be several times too narrow.", "r²SCAN+rVV10 can choose the wrong magnetic order, or give one to a crystal that really has none."], "caution": "Some of these results are doubtful; see the notes after them.", "structure": {"cell": {"a": 13.722, "b": 9.601, "c": 12.387, "beta": 93.42}, "sites": [["N", "8f", 0.2187, 0.1137, 0.4175], ["H", "8f", 0.0257, 0.2565, 0.0051], ["H", "8f", 0.0552, 0.3527, 0.3354], ["H", "8f", 0.0559, 0.0679, 0.6041], ["H", "8f", 0.2179, 0.2521, 0.2904], ["H", "8f", 0.2145, 0.4253, 0.6058], ["Cu", "4e", 0, 0.6699, 0.25], ["C", "8f", 0.0437, 0.2152, 0.4722], ["C", "8f", 0.0881, 0.269, 0.383], ["C", "8f", 0.0884, 0.1092, 0.5335], ["C", "8f", 0.1766, 0.2158, 0.3569], ["C", "8f", 0.1773, 0.0594, 0.5035], ["Br", "8f", 0.2467, 0.0811, 0.0788], ["Cl", "8f", 0.0902, 0.4883, 0.6643], ["Cl", "8f", 0.1178, 0.1794, 0.8027]], "relaxed_in": "r²SCAN+rVV10", "starting_structure": "a measured one from the Crystallography Open Database"}, "values": {"refractive_index_at_long_wavelengths": 1.74, "electronic_permittivity": 3.02, "refractive_index_at_589_nm": 1.78, "refractive_index_at_589_nm_by_polarisation": {"at 22° from c": 1.72, "along b": 1.79, "at 19° from a": 1.82}, "birefringence_at_long_wavelengths": 0.087, "birefringence_at_589_nm": 0.097, "abbe_number": 23, "onset_of_direct_absorption_at_1_per_μm_eV": 3.09, "onset_above_band_gap_eV": 0.1, "onset_of_direct_absorption_at_10_per_μm_eV": 4.91, "direct_absorption_at_589_nm_per_μm": 0, "efficiency_of_an_ideal_solar_cell_0.5_μm_thick_by_direct_absorption_percent": 2.0}, "ground_state": {"method": "r²SCAN+rVV10", "program": "dft", "energy_above_hull_meV_per_atom": 221, "magnetic_order": "ferromagnetic", "kind_of_order_is_decided_in_this_method": false}, "notes_on_the_results": {"notes": ["Every transition is moved up by 1.85 eV, which makes the least direct gap 3.09 eV, as in HSE06. The band gap in HSE06 is 2.99 eV, and without a phonon or the flip of a spin nothing is absorbed between the two.", "The transition across r²SCAN+rVV10's least direct gap, at Γ, is weak: its Kane energy 2|p|²/m is 0.04 eV, as a mean over polarisations. Several states lie at each end, and the Kane energy is summed over those at one end. The first transition at that point whose mean Kane energy is 1 eV or more lies 2.47 eV higher.", "Some polarisation reaches 1 per μm at 3.09 eV, and each has done so by 3.31 eV. But they don't all reach it at once until 4.80 eV.", "Up to 10 eV, the mean ε₂, smoothed by 0.1 eV, has 7 peaks, of which the lowest in energy and the most prominent are 0.27 at 3.2 eV, 2.6 at 5.7 eV, 2.5 at 6.7 eV and 3.3 at 7.6 eV.", "The mean indices, the absorption, its onsets and the efficiency are from n and k averaged over the three principal polarisations, whose permittivities are the eigenvalues of the complex tensor. The electronic permittivity is the mean of those eigenvalues in the static limit, and so needn't be the mean index squared.", "Sunlight (AM1.5G) offers 1.9 mA/cm² above the band gap of 2.99 eV, of which a film 500 nm thick on a mirror, with no reflection at its front, absorbs 0.8 by direct transitions. With only the radiative loss of a perfect absorber with that gap, a film's efficiency would be 2.0%. That is as uncertain as the absorption near the edge.", "The shift exceeds the gap that it corrects, so the strength of the absorption near the edge is uncertain. Where that absorption is strong, the index is uncertain too, even at long wavelengths. In a magnet one shift for all transitions is crude, and those within an ion's own shell, which colour many such crystals, are missing.", "The remaining notes are on the crystal's structure and ground state.", "Its cell's c ends 10% shorter than in the measured structure from which it began. The calculation leaves out thermal and zero-point expansion.", "The magnetic order is undecided, since the lowest states are too close to rank with confidence. The spins lie 7.0 Å or more apart and hardly couple, so they would be paramagnetic at all but the lowest temperatures."]}, "run_times": {"this_property": ["HSE06 single point with band energies (58 atoms, 16 k-points, bands at 3 k-points, spin-polarised): 2.5 min on 32 vCPUs (Intel Xeon).", "r²SCAN+rVV10 single point with independent-particle optics (58 atoms, 48 k-points, 295 bands, k·p interpolation between the k-points, spin-polarised): 4.1 min on 16 vCPUs (Intel Xeon).", "r²SCAN+rVV10 single point with independent-particle optics (58 atoms, 48 k-points, 1 k-point for the optics, 74 empty bands, spin-polarised): 2.6 min on 16 vCPUs (Intel Xeon).", "Together these used 3.1 vCPU-hours."]}}